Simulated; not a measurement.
{"formula": "RbThSe2F", "space_group": "P2_1/m", "property": "barrier to an ion's migration", "of": {"ion": "F", "charge": -1, "mechanism": "interstitial", "path": "the easiest that leads in all three directions"}, "method": {"name": "r²SCAN+rVV10 in a supercell, on paths from nudged elastic bands in the learned potential PET-MAD", "program": "The DFT code, with UPET 0.3.1 and ASE 3.30 for the paths", "known_error": "For insulators' own interstitials we have compared only four barriers with measurements, and plain r²SCAN was 0.2 to 0.4 eV too low for F in three fluorites, and 0.06 for Ag in AgBr; the highest of those barriers is about 1.0 eV."}, "notes": ["The barrier is the least energy, above the lowest form of one isolated interstitial, at which the hops that were found join into one network in three directions. The energy to make the interstitial, its binding to other defects, and zero-point motion are left out.", "The supercell has 60 atoms and repeats every 10.3 Å, with the crystal's lattice held. The interstitial is made by adding F⁻, against a uniform background charge, so no polaron goes with it.", "The potential's own figures and the hops' lengths come from structures that the learned potential PET-MAD relaxed and DFT didn't. The potential was trained on r²SCAN, and has no notion of charge.", "The search follows a limited number of forms and hops, and can miss a lower path.", "Fixed settings of the search for hops, unless a run says otherwise: BFGS relaxes the defect's forms to 0.015 eV/Å or for 150 steps, whichever comes first. Each hop is first relaxed halfway along, in up to 5 of the roomiest ways past the atoms in between. Only hops that may bear on a barrier, and a few more, get a band, by one of those ways. Another way gets one only if its middle lies below that band's top, so a lower way can be missed. A band starts with 5 to 9 images between its ends, and has springs of 1 eV/Å² and the improved tangent. FIRE moves it to 0.3 eV/Å or for 25 steps, and then, with its top image climbing and looser limits for the others, to 0.04 eV/Å or for 80 steps. A band that passes a resting place is split there. A top image that hasn't settled is then moved on its own, by BFGS. A hop is given up if its ends relax to other places, if over 0.12 eV/Å is left on its top image, or if an atom jumps over 2.2 Å between images. In a larger cell BFGS relaxes each form and saddle to 0.01 eV/Å or for 110 steps, with a saddle kept from moving along its unstable mode, or along its band if none is found. It counts as lost there if its fastest atom's distance to one of its 4 nearest neighbours changes by over 0.3 Å. Any band still running 120 minutes into the search is stopped, and so is any relaxation at 180 minutes.", "Fixed settings of the denser bands in PET-MAD: up to 12 hops that still have no saddle, and may decide the easiest path or the barrier that was asked for, get such bands from two starts, and keep the lower. Those have 7 to 35 images between their ends, whatever number the run has set, and springs of 5 eV/Å². FIRE moves them whole for up to 250 steps, and only then do their top images climb, by BFGS. They are given up 220 minutes into the search, and in this potential the search's other two limits on time are 180 minutes longer than usual.", "Fixed settings of DFT's correction of a hop: it takes up to 10 quasi-Newton steps, which start from the potential's force constants and move no atom over 0.2 Å. They end once the next is predicted to change the energy by under 0.02 eV, or 0.06 after the last that is allowed, and that change is added. A saddle whose first forces reach 0.15 eV/Å (rms) is also tested by a step off it, if any step is left.", "The values leave out spin–orbit coupling.", "The remaining notes are on the crystal's structure and ground state.", "The gap in r²SCAN+rVV10 is typically 20 to 30% too narrow, by our tests."], "caution": "Some of these results are doubtful; see the notes after them.", "values": {"barrier_in_all_three_directions_eV": 1.39, "hops_calculated_in_DFT": [{"between": "form B and form B", "atoms_move_by_Å": [2.69, 0.88, 0.88], "saddle_above_the_lowest_form_eV": 1.34}, {"between": "form C and form D", "length_Å": 5.03, "direction": "in the ac plane", "saddle_above_the_lowest_form_eV": 1.39}, {"between": "form B and form B", "atoms_move_by_Å": [3.64, 1.77, 1.77], "saddle_above_the_lowest_form_eV": 1.4}], "energy_above_the_lowest_form_eV": {"form A": 0.0, "form B": 0.14}, "neighbours_of_the_moving_ion": {"at_the_limiting_saddle": "2 Th at 2.73 Å and 2 Se at 2.91 Å", "nearest_other_atom_there": "F at 2.77 Å", "nearest_Th_there_had_they_not_moved": "3.54 to 3.58 Å"}, "by_the_learned_potential_alone": {"barrier_in_all_three_directions_without_size_correction_eV": 1.45, "energies_along_the_limiting_hop_without_size_correction_eV": [0.21, 0.69, 0.95, 0.65, 0.33, 0.33, 0.58, 1.45, 0.31, 0.57, 0.29], "limiting_hop_bows_by_Å": 2.3}}, "structure": {"cell": {"a": 7.89, "b": 4.332, "c": 9.403, "beta": 107.57}, "sites": [["Rb", "2e", 0.2068, 0.25, 0.3034], ["Th", "2e", 0.3086, 0.25, 0.8155], ["Se", "2e", 0.6803, 0.25, 0.3816], ["Se", "2e", 0.6977, 0.25, 0.9685], ["F", "2e", 0.0221, 0.25, 0.7573]], "relaxed_in": "r²SCAN+rVV10", "starting_structure": "a calculated one from the Alexandria database"}, "ground_state": {"method": "r²SCAN+rVV10", "program": "dft", "energy_above_hull_meV_per_atom": 38, "magnetic_order": "none"}, "notes_on_the_results": {"notes": ["As the potential relaxes it in this supercell, without DFT, the interstitial can rest in several forms. Form A is at (0.53, 0.25, 0.66), with 1 Th at 2.22 Å, 2 Rb at 2.80 Å and 4 Se at 3.04 to 3.30 Å. Form B, which is 0.08 eV higher, is a pair of F atoms 2.64 Å apart, in place of one on a site of F. Form C, which is 0.21 eV higher, is at (0.47, 0.25, 0.13), with 3 Th at 2.54 Å, 4 Se at 2.87 to 2.95 Å and 1 Rb at 2.94 Å. Form D, which is 0.26 eV higher, is at (0.90, 0.25, 0.25), with 2 Th at 2.41 Å, 1 Rb at 2.60 Å, 2 Se at 2.88 Å and 2 F at 2.56 Å.", "The path also needs 4 other kinds of hop, with lower saddles, which this calculation left to the potential. As the potential relaxes it, the path of the 1.39 eV hop bows 2.3 Å, so there may be other ways between its ends, which weren't followed.", "The barrier isn't corrected for the strain between the defect and its periodic copies, which is often worth 0.1 eV. The potential's correction, from a cell of 240 atoms (20.4 Å), wasn't applied, since not every form and saddle could be followed into that cell.", "In the potential, and before any correction for the cell's size, the limiting hop has a resting place on the way, 1.12 eV below the saddle.", "On the potential's interstitial and saddle, r²SCAN+rVV10 found forces of 0.12 eV/Å (rms). Relaxing them in r²SCAN+rVV10 moved atoms by up to 0.08 Å. That took 1 step for the interstitial and 1 step for the saddle.", "Of 32 candidate hops, the potential has a finished band for 24. The search dropped 8 of the 32 beforehand, for lying over about 5 eV halfway or for sliding to another resting place. With no correction for the cell's size, it has the limiting hop's top at 1.45 eV. The lowest hops that this calculation left to the potential are one from form B to form D, in which 2 atoms move together, by 2.63 and 0.88 Å, with its top at 0.50 eV; one from form A to form C, of 2.96 Å, at 0.51 eV; one from form D to form D, in which 2 atoms move together, by 2.27 and 2.27 Å, at 0.54 eV.", "The easiest path, which crosses the crystal along b, takes 0.53 eV with a size correction, by a calculation that rests partly on structures which only the potential relaxed.", "To the potential this lattice is squeezed, with a mean pressure of 0.8 GPa, which can shift its own values.", "In the supercell the potential has 0.51 eV for the saddle that limits its own easiest path, and on the same structures, with no atom moved, a second potential, PET-OMat, has 0.53 eV."]}, "run_times": {"this_property": ["The learned potential PET-MAD, relaxations and nudged elastic bands for an interstitial's hops, then single points of the smaller cell in PET-OMat (61 atoms, at least 24 paths, minima and saddles relaxed again with 241 atoms): 77 min on 16 vCPUs (AMD EPYC).", "The learned potential PET-MAD, finite-difference Hessian to precondition DFT's steps, 5 runs (61 atoms): 30 to 41 s each on 4 vCPUs, summing to 2.7 min.", "r²SCAN+rVV10 single point, 10 runs (61 atoms, 1 k-point, charged cell): 65 s to 2.1 min each on 4 vCPUs (Intel Xeon), summing to 16 min.", "Together these used 22 vCPU-hours."]}}